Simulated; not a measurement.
{"formula": "Zr3Fe7B2", "space_group": "R-3m", "property": "Bader charges", "method": {"name": "r²SCAN, with Bader's analysis of the density", "program": "our DFT code", "known_error": "In our tests on over 100 crystals, our DFT code's and VASP's mean charges of an element differed by 0.01 e in the median, and by about 0.3 e at most, in perchlorates, where our DFT code's match a calculation with all the electrons."}, "notes": ["Sites are numbered by element in the order of the structure's list, and are given only where an element's atoms differ by 0.05 e or more.", "A Bader charge is not an oxidation state: in a salt it's usually smaller, and in an alloy it also counts how the atoms share the space.", "Our own script averages the atoms' charges, and gives any maximum of the density on a bond between two like atoms of a non-metal or metalloid to those atoms.", "Electrons between the atoms, as in an electride, count as an atom's unless the density has a maximum there.", "The remaining notes are on the crystal's structure and ground state.", "r²SCAN puts the magnetic metals Cr, Fe and Co too low in energy beside many of their compounds, so one that has been made can seem unstable, most of all where that element is among its competing phases.", "r²SCAN can give a metal moments that are too large, or that the real one lacks, and can choose the wrong order."], "structure": {"cell": {"a": 4.997, "c": 21.504}, "sites": [["Zr", "3a", 0, 0, 0], ["Zr", "6c", 0, 0, 0.1431], ["Fe", "3b", 0, 0, 0.5], ["Fe", "18h", 0.1672, 0.8328, 0.4053], ["B", "6c", 0, 0, 0.3325]], "relaxed_in": "r²SCAN", "starting_structure": "a calculated one from the Alexandria database"}, "values": {"mean_charges_e": {"Zr": 1.43, "Fe": -0.36, "B": -0.9}, "charges_of_unlike_sites_e": {"Zr1": 1.55, "Zr2": 1.37, "Fe1": -0.55, "Fe2": -0.32}, "mean_basin_volumes_Å3": {"Zr": 14.0, "Fe": 13.3, "B": 9.9}}, "ground_state": {"method": "r²SCAN", "program": "our DFT code", "energy_above_hull_meV_per_atom": 110, "magnetic_order": "antiferromagnetic"}, "run_times": {"this_property": ["Our DFT code, r²SCAN single point with Bader charges (24 atoms, 392 k-points, spin-polarised): 71 s on 16 vCPUs (AMD EPYC)."]}}